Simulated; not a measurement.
{"formula": "Y2RuGa3", "space_group": "P6_3/mmc", "property": "plasma frequency and Fermi velocity", "method": {"name": "r²SCAN", "program": "The DFT code and BoltzTraP2 26.3.1", "known_error": "In our tests on 28 metals, its plasma frequencies missed the measured ones by 13% in the median and were mostly too high, most of all in the magnets Fe and FeSn, at 1.7 and 2.6 times the measured."}, "notes": ["BoltzTraP2 interpolated the bands from 95 irreducible k-points. The sums over the Fermi surface are at 300 K, without spin–orbit coupling. The plasma frequency is Drude's, unscreened. All electrons are taken to have one mean free path λ, which isn't calculated. Correlations that make electrons heavier are left out."], "values": {"plasma_frequency_eV": 2.38, "rms_fermi_velocity_1e5_m_per_s": 3.28, "resistivity_times_mean_free_path_1e-16_ohm_m2": 31.0, "lowest_plasma_frequency_eV": 2.08, "highest_plasma_frequency_eV": 2.51, "resistivity_times_mean_free_path_along_best_axis_1e-16_ohm_m2": 29.4, "resistivity_times_mean_free_path_along_worst_axis_1e-16_ohm_m2": 34.8}, "structure": {"cell": {"a": 5.446, "c": 8.665}, "sites": [["Y", "4f", "1/3", "2/3", 0.0524], ["Ru", "2a", 0, 0, 0], ["Ga", "6h", 0.8361, 0.6722, 0.25]], "relaxed_in": "r²SCAN", "starting_structure": "a calculated one from the Alexandria database"}, "ground_state": {"method": "r²SCAN", "program": "dft", "energy_above_hull_meV_per_atom": 0, "magnetic_order": "none"}, "notes_on_the_results": {"notes": ["The plasma frequency is 2.51 eV in the ab plane and 2.08 along c, with a root mean square of 2.38. On their own k-mesh, these sums have 0.37 states per eV and atom at the Fermi level.", "The resistivity times λ is 29.4 × 10⁻¹⁶ Ω m² in the ab plane and 34.8 along c, with a harmonic mean of 31.0."]}, "run_times": {"this_property": ["r²SCAN single point with band energies (12 atoms, 245 k-points, bands at 48 k-points): 16 s on 4 vCPUs (AMD EPYC).", "r²SCAN single point with band energies, 2 runs (12 atoms, 245 k-points): 6 s (bands at 95 k-points) and 22 s (bands at 320 k-points) on 16 vCPUs (AMD EPYC).", "BoltzTraP2, band interpolation and Boltzmann transport, 2 runs (12 atoms, 6 bands): 2 s (48 irreducible k-points) and 2 s (95 irreducible k-points) on 4 vCPUs (AMD EPYC).", "Together these used 8.8 vCPU-minutes."]}}